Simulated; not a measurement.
{"formula": "Ti2VZnC", "space_group": "P4/mmm", "property": "orbital make-up of the electronic states", "method": {"name": "r²SCAN, with Löwdin's projections of the states", "program": "our DFT code", "known_error": "In our tests on 61 crystals, our DFT code and VASP agreed within 0.05 eV on a centre and 1 point on a share nine times in ten, but another choice of orbitals often changes a share by 10 to 60% of itself, and typically moves a centre by 0.1 eV, or by 0.3 for an early metal's d and 0.7 for a metal's p."}, "notes": ["Our DFT code projects the states on free atoms' orbitals, made orthogonal by Löwdin's method, and our own script averages over energy, so counts and shares are approximate.", "A shell's centre is the mean energy of the middle 80% of its filled states, over all its element's atoms, and its marks are the means around their 10% and 90% points. Its count includes its share of the bonds, so a formally empty shell has one too.", "In our tests against measurement (in arXiv:1505.05245 and arXiv:2007.11150), r²SCAN put the d states of Zn and Cd 1.6 to 3.2 eV too high.", "Energies are from the Fermi level, and states are counted down to −17 eV. A shell may have gaps between its marks, so its centre is a mean and needn't be a level. Weight in a distant band can pull a mark far out, and the centre too.", "Densities of states are of both spins, and are converged to about 5%, except beside narrow peaks and in dips. Those at the Fermi level are averaged over about 0.1 eV, so beside a steep edge they take in its tail.", "The rest of the states lies in shells that aren't named, such as most elements' outer s, or in no orbital, as between the atoms. Most metals' empty p shells aren't projected on, so their neighbours' counts and shares take in part of that weight.", "The remaining notes are on the crystal's structure and ground state.", "r²SCAN can give a metal moments that are too large, or that the real one lacks, and can choose the wrong order."], "caution": "The crystal's structure or ground state is in some doubt; see the notes after the results.", "structure": {"cell": {"a": 4.157, "c": 3.975}, "sites": [["Ti", "2e", 0, 0.5, 0.5], ["V", "1a", 0, 0, 0], ["Zn", "1c", 0.5, 0.5, 0], ["C", "1b", 0, 0, 0.5]], "relaxed_in": "r²SCAN", "starting_structure": "a calculated one from the Alexandria database"}, "values": {"filled_shells": {"Ti 3d": {"electrons_per_atom": 3.0, "centre_eV": -2.01, "lower_mark_eV": -5.6, "upper_mark_eV": -0.4}, "V 3d": {"electrons_per_atom": 3.9, "centre_eV": -1.82, "lower_mark_eV": -5.0, "upper_mark_eV": -0.4}, "Zn 3d": {"electrons_per_atom": 9.9, "centre_eV": -6.96, "lower_mark_eV": -7.0, "upper_mark_eV": -6.9}, "C 2p": {"electrons_per_atom": 3.5, "centre_eV": -3.89, "lower_mark_eV": -5.6, "upper_mark_eV": -2.3}}, "states_at_the_fermi_level_per_eV_per_atom": 0.59, "mean_states_per_eV_per_atom_in_ranges_from_the_fermi_level": {"−1.5 to 0 eV": 0.83, "−0.3 to 0 eV": 0.58, "0 to 0.3 eV": 0.46, "0 to 1.5 eV": 0.83}, "shares_at_the_fermi_level_percent": {"Ti 3d": 60, "V 3d": 32, "C 2p": 1, "Zn 3d": 1, "the rest": 5}, "states_at_the_fermi_level_per_eV_per_atom_of_its_element": {"Ti 3d": 0.89, "V 3d": 0.95, "Zn 3d": 0.024, "C 2p": 0.044}}, "ground_state": {"method": "r²SCAN", "program": "our DFT code", "energy_above_hull_meV_per_atom": 65, "magnetic_order": "antiferromagnetic"}, "notes_on_the_results": {"notes": ["Within 1.5 eV of the Fermi level the density of states, per eV and atom and averaged over about 0.1 eV, is highest (1.56) at −1.20 eV. It stays above half of that from −1.58 to −0.93 eV, which reaches beyond those 1.5 eV. Within 1.5 eV of the Fermi level it is lowest (0.38) at −0.35 eV.", "The remaining notes are on the crystal's structure and ground state.", "In its magnetic order, a distortion shifts atoms by up to 0.01 Å, which is averaged out in the structure that is given."]}, "run_times": {"this_property": ["Our DFT code, r²SCAN single point with density of states (20 atoms, 225 k-points, 1,296-point k-mesh for the density of states, spin-polarised): 83 s on 16 vCPUs (AMD EPYC)."]}}